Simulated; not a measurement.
{"formula": "Y12Co5Ag", "space_group": "Immm", "property": "orbital make-up of the electronic states", "method": {"name": "r²SCAN, with Löwdin's projections of the states", "program": "our DFT code", "known_error": "In our tests on 61 crystals, our DFT code and VASP agreed within 0.05 eV on a centre and 1 point on a share nine times in ten, but another choice of orbitals often changes a share by 10 to 60% of itself, and typically moves a centre by 0.1 eV, or by 0.3 for an early metal's d and 0.7 for a metal's p."}, "notes": ["Our DFT code projects the states on free atoms' orbitals, made orthogonal by Löwdin's method, and our own script averages over energy, so counts and shares are approximate.", "A shell's centre is the mean energy of the middle 80% of its filled states, over all its element's atoms, and its marks are the means around their 10% and 90% points. Its count includes its share of the bonds, so a formally empty shell has one too.", "Energies are from the Fermi level, and states are counted down to −12 eV, or −17 for Y 4d. A shell may have gaps between its marks, so its centre is a mean and needn't be a level. Weight in a distant band can pull a mark far out, and the centre too.", "Densities of states are of both spins, and are converged to about 5%, except beside narrow peaks and in dips. Those at the Fermi level are averaged over about 0.1 eV, so beside a steep edge they take in its tail.", "The rest of the states lies in shells that aren't named, such as most elements' outer s, or in no orbital, as between the atoms. Most metals' empty p shells aren't projected on, so their neighbours' counts and shares take in part of that weight.", "The d shell of Y is wide enough to take in part of the neighbours' states, so its weight in the filled states and at the Fermi level can be too high.", "The remaining notes are on the crystal's structure and ground state.", "r²SCAN puts the magnetic metals Cr, Fe and Co too low in energy beside many of their compounds, so one that has been made can seem unstable, most of all where that element is among its competing phases.", "r²SCAN can give a metal moments that are too large, or that the real one lacks, and can choose the wrong order."], "values": {"filled_shells": {"Y 4d": {"electrons_per_atom": 2.1, "centre_eV": -1.43, "lower_mark_eV": -3.1, "upper_mark_eV": -0.3}, "Co 3d": {"electrons_per_atom": 7.9, "centre_eV": -1.92, "lower_mark_eV": -3.1, "upper_mark_eV": -0.8}, "Ag 4d": {"electrons_per_atom": 9.8, "centre_eV": -4.76, "lower_mark_eV": -4.9, "upper_mark_eV": -4.6}}, "states_at_the_fermi_level_per_eV_per_atom": 0.7, "mean_states_per_eV_per_atom_in_ranges_from_the_fermi_level": {"−1.5 to 0 eV": 1.1, "−0.3 to 0 eV": 0.76, "0 to 0.3 eV": 0.85, "0 to 1.5 eV": 1.09}, "shares_at_the_fermi_level_percent": {"Y 4d": 65, "Co 3d": 16, "the rest": 19}, "states_at_the_fermi_level_per_eV_per_atom_of_its_element": {"Y 4d": 0.68, "Co 3d": 0.4, "Ag 4d": 0.033}}, "structure": {"cell": {"a": 9.435, "b": 9.54, "c": 9.844}, "sites": [["Y", "8l", 0, 0.1964, 0.2171], ["Y", "8m", 0.2999, 0, 0.3189], ["Y", "8n", 0.2857, 0.1809, 0], ["Co", "2a", 0, 0, 0], ["Co", "4g", 0, 0.3805, 0], ["Co", "4j", 0.5, 0, 0.1096], ["Ag", "2c", 0.5, 0.5, 0]], "relaxed_in": "r²SCAN", "starting_structure": "a guess, made by putting other elements into another crystal's structure, and relaxing or resizing it with learned potentials"}, "ground_state": {"method": "r²SCAN", "program": "our DFT code", "energy_above_hull_meV_per_atom": 11, "magnetic_order": "antiferromagnetic"}, "notes_on_the_results": {"notes": ["Within 1.5 eV of the Fermi level the density of states, per eV and atom and averaged over about 0.1 eV, is highest (1.56) at −1.20 eV. Within 1.5 eV of the Fermi level it is lowest (0.67) at +0.50 eV."]}, "run_times": {"this_property": ["Our DFT code, r²SCAN single point with density of states (36 atoms, 4×4×4 k-mesh, 7×7×7 k-mesh for the density of states, spin-polarised): 8.3 min on 16 vCPUs (AMD EPYC)."]}}